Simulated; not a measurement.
{"formula": "Na3MoO3F3", "space_group": "R3", "property": "lattice thermal conductivity", "of": {"temperature_K": 600}, "method": {"name": "the phonons' Boltzmann equation with three-phonon, four-phonon and isotope scattering, and wave-like tunnelling between branches, on forces from r²SCAN", "program": "The DFT code, phono3py 4.13 and FourPhonon 1.3, with our own scripts for the force constants", "known_error": "In our tests near 300 K, some in PBEsol, crystals that were too anharmonic for this method or had imaginary modes came out at 0.3 to 4 times the measured value."}, "notes": ["An element's sites are numbered in the order in which the structure lists them.", "Wavevectors q are in the reciprocal axes of the conventional cell.", "The remaining notes are on the crystal's structure and ground state.", "In a wide-gap oxide of Ti, V, Nb, Ta, Mo or W, the gap in r²SCAN is typically 0 to 15% below the measured edge of absorption, by our tests."], "caution": "Some of these results are doubtful; see the notes after them.", "values": {"conductivity_W_per_m_K": null}, "structure": {"cell": {"a": 5.591, "c": 14.544}, "sites": [["Na", "3a", 0, 0, 0], ["Na", "3a", 0, 0, 0.2187], ["Na", "3a", 0, 0, 0.502], ["Mo", "3a", 0, 0, 0.7279], ["O", "9b", 0.029, 0.4064, 0.4448], ["F", "9b", 0.0796, 0.6916, 0.291]], "relaxed_in": "r²SCAN", "starting_structure": "a measured one from the Crystallography Open Database"}, "ground_state": {"method": "r²SCAN", "program": "dft", "energy_above_hull_meV_per_atom": 0, "magnetic_order": "none"}, "notes_on_the_results": {"notes": ["The conductivity isn't settled, since at 600 K the calculated widths of its phonons are on average 10.2% of their frequencies, and we trust this perturbation theory only up to 8%. The fitted force constants give no imaginary phonon.", "The solution itself came to 1.28 W/(m K), as a mean over directions. That and the figures below may be far off, and count as no values. In our tests, crystals that were too anharmonic mostly came out at 0.4 to 0.9 times their measured conductivities, but CuI at 4 times. The force constants were fitted to the forces in 142 randomly displaced supercells, with Born charges found by perturbation theory with r²SCAN.", "By direction, the solution came to 1.38 W/(m K) in the plane of a and b, and 1.10 along c.", "The heat capacity is 2.97 MJ/(m³ K). In displacements as large as classical thermal motion's, the cubic forces are 25% of the harmonic ones. The strongest bonds set that figure, which says little of a loosely held atom. Over all the modes, most of which carry little heat, the phonons' widths are on average 10.2% of their frequencies. Four-phonon collisions make 21% of the scattering of those that carry the heat.", "Half of the heat is carried by phonons below 55 cm⁻¹, and nine tenths below 254, in a spectrum that reaches 939 and whose widest gap runs from 516 to 834. Half is carried by free paths of over 5.7 nm, in modes that hold 0.79% of the heat capacity. Half is carried by phonons that are faster than 2.6 km/s, and half by those that live longer than 2.1 ps. These medians follow whichever modes still carry the heat, so more scattering can raise them.", "By frequency, in steps of 100 cm⁻¹ from zero, the shares of the heat are 81, 7, 2, 1, 2, 0, 0, 0 and 6%, with 1% above 900. By branch, counted from the lowest at each wavevector, the first 6 carry 26, 28, 28, 1, 1 and 0%, and the other 24 together 16%.", "These are the 8 modes with the largest shares of the heat on this mesh of 1,089 wavevectors, each with its number of equivalent wavevectors, its frequency, speed and lifetime, and their joint share: branch 3 at q = (1/11, 0, 0), ×6, 33 cm⁻¹, 5.1 km/s, 7.6 ps, 6.9%; branch 1 at q = (1/11, 0, 0), ×6, 16 cm⁻¹, 2.6 km/s, 13 ps, 3.1%; branch 2 at q = (1/11, 0, 0), ×6, 20 cm⁻¹, 3.1 km/s, 8.9 ps, 3.0%; branch 3 at q = (0, 0, 1/3), ×2, 34 cm⁻¹, 4.4 km/s, 8.9 ps, 2.9%; branch 1 at q = (0, 1/11, 1/3), ×6, 25 cm⁻¹, 2.6 km/s, 10.0 ps, 2.5%; branch 3 at q = (1/11, 0, 1/3), ×6, 48 cm⁻¹, 4.7 km/s, 2.8 ps, 2.3%; branch 3 at q = (0, 1/11, 1/3), ×6, 47 cm⁻¹, 4.6 km/s, 2.6 ps, 2.0%; branch 3 at q = (1/11, 1/11, 0), ×6, 56 cm⁻¹, 4.8 km/s, 2.8 ps, 1.9%. The modes nearest Γ also stand for the longer waves that the mesh misses, so their shares, and those of the lowest frequencies, depend on the mesh. The four-phonon rates are sampled at random, so the lifetime and share of a mode that is scattered mostly that way can be far off.", "It would be 30% higher without four-phonon scattering, the same with one isotope of each element, and the same by relaxation times, which treat every collision as resisting the flow. Tunnelling between modes gives 38% of it, or 0.49 W/(m K), which is left out of the shares of the heat above. Our own correction for the longest sound waves, which phono3py's mesh samples poorly, gives 8% of the conductivity. In grains of 100 nm, whose walls scatter every phonon, it is 1.20 W/(m K), or 94% as much. That includes 0.49 W/(m K) of tunnelling, which was calculated again with the walls' scattering added to the modes' widths. Of the heat in those grains, tunnelling aside, half is carried below 59 cm⁻¹ and nine tenths below 324, and the lowest three branches carry 79%. With tunnelling, the conductivity within such a grain is 1.28 W/(m K) along a, 1.28 along b and 1.03 along c. Tunnelling isn't calculated again for the mean values without four-phonon scattering and with one isotope of each element, but is held at 0.49 W/(m K).", "By the fitted force constants, the lowest optical mode at Γ is 130 cm⁻¹, with 61% of its kinetic energy on Na (52% on Na1) and 26% on F; and the lowest mode of the waves that double the cell, at q = (1/2, 0, 1/2), is 66 cm⁻¹, with 31% of its kinetic energy on Mo, 29% on F, 24% on O and 16% on Na. A mode can be low because its atoms are heavy, so these shares needn't show which atom is held most loosely.", "At 600 K its phonons are strongly damped. Heat then also shifts their frequencies, which is left out, and can change the value by a third or more.", "A separate calculation of its harmonic spectrum, by frozen waves, found no imaginary mode at its own wavevectors."]}, "run_times": {"this_property": ["Drawing of randomly displaced supercells: 2 s on 4 vCPUs (AMD EPYC).", "r²SCAN single point, 116 runs: from 9 s (30 atoms, 12 k-points) to 26 s (50 atoms, 2×2×2 k-mesh) on 4 vCPUs (AMD EPYC), summing to 32 min.", "r²SCAN single point, 30 runs (50 atoms): from 6 s (9 k-points) to 13 s (12 k-points) on 16 vCPUs (AMD EPYC), summing to 4.7 min.", "r²SCAN DFPT permittivity and Born charges with their ground state (10 atoms, 4×4×4 k-mesh, further k-points of its own for the field's response): 8 s on 16 vCPUs (AMD EPYC).", "phono3py and FourPhonon, phonon Boltzmann transport with three-phonon scattering and randomly sampled four-phonon processes, after a fit of force constants to given forces (10 atoms, 1,089 three-phonon q-points): 4.9 min on 16 vCPUs (AMD EPYC).", "Together these used 4.7 vCPU-hours."]}}